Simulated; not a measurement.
{"formula": "Rb3K3Te4S2", "space_group": "P-62m", "property": "Bader charges", "method": {"name": "r²SCAN+rVV10, with Bader's analysis of the density", "program": "our DFT code", "known_error": "In our tests on over 100 crystals, our DFT code's and VASP's mean charges of an element differed by 0.01 e in the median, and by about 0.3 e at most, in perchlorates, where our DFT code's match a calculation with all the electrons."}, "notes": ["A Bader charge is not an oxidation state: in a salt it's usually smaller, and in an alloy it also counts how the atoms share the space.", "Our own script averages the atoms' charges, and gives any maximum of the density on a bond between two like atoms of a non-metal or metalloid to those atoms.", "The values leave out spin–orbit coupling.", "The remaining notes are on the crystal's structure and ground state.", "Without spin–orbit coupling, a narrow gap in r²SCAN+rVV10 of a compound of Sb, Te, Hg or Tl can be too wide as well as too narrow.", "With spin–orbit coupling a gap in r²SCAN+rVV10 is usually too narrow, so it needn't be nearer the real one than the gap without."], "structure": {"cell": {"a": 9.306, "c": 6.46}, "sites": [["Rb", "3f", 0.3309, 0, 0], ["K", "3g", 0.7094, 0, 0.5], ["Te", "4h", "1/3", "2/3", 0.2847], ["S", "2e", 0, 0, 0.1664]], "relaxed_in": "r²SCAN+rVV10", "starting_structure": "a calculated one from the Open Quantum Materials Database"}, "values": {"mean_charges_e": {"Rb": 0.78, "K": 0.82, "Te": -0.78, "S": -0.82}, "mean_basin_volumes_Å3": {"Rb": 30.0, "K": 24.8, "Te": 54.9, "S": 39.7}}, "ground_state": {"method": "r²SCAN+rVV10", "program": "our DFT code", "energy_above_hull_meV_per_atom": 53, "magnetic_order": "none"}, "notes_on_the_results": {"notes": ["The basins leave out 4% of the cell, where the density is under 0.001 electrons per bohr³."]}, "run_times": {"this_property": ["Our DFT code, r²SCAN+rVV10 single point with Bader charges (12 atoms, 96 k-points): 47 s on 4 vCPUs (Intel Xeon)."]}}